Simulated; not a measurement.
{"formula": "NbRuSi", "space_group": "Ima2", "property": "electron–phonon coupling and superconductivity", "method": {"name": "An attempt at harmonic phonons and their coupling to the electrons by linear response in r²SCAN, without spin–orbit coupling", "program": "dft", "known_error": "In our tests, several metals that have been made had an imaginary phonon in PBEsol, and of the 48 that didn't, three had one in r²SCAN."}, "notes": ["The remaining notes are on the crystal's structure and ground state.", "A real form can lie above another if it is made at high pressure or temperature. DFT can also misrank two forms, as r²SCAN puts rutile above anatase, and hcp Co above bcc."], "caution": "The crystal's structure or ground state is in some doubt; see the notes after the results.", "values": {"electron_phonon_coupling_lambda": null, "superconducting_temperature_K": null}, "structure": {"cell": {"a": 7.241, "b": 11.189, "c": 6.501}, "sites": [["Nb", "4b", 0.25, 0.001, 0], ["Nb", "4b", 0.25, 0.2188, 0.3628], ["Nb", "4b", 0.25, 0.6964, 0.8764], ["Ru", "4a", 0, 0, 0.3342], ["Ru", "8c", 0.034, 0.624, 0.2042], ["Si", "4b", 0.25, 0.0294, 0.5853], ["Si", "8c", 0.003, 0.667, 0.5802]], "relaxed_in": "r²SCAN", "starting_structure": "a calculated one from the Materials Project"}, "measured": ["The measured superconducting critical temperature is 3.1 K, by magnetic susceptibility, on a polycrystal (Shang et al., Science Advances, 2022)."], "ground_state": {"method": "r²SCAN", "program": "dft", "energy_above_hull_meV_per_atom": 20, "magnetic_order": "none"}, "notes_on_the_results": {"notes": ["No value is given. In r²SCAN it has an imaginary harmonic phonon, of 10.9i meV at q = (0, 0, 0.67) in the reciprocal axes of the cell that is given. The crystal may distort, or be held by its atoms' own motion, or the functional may be wrong. In that phonon, Ru has 48% of the atoms' mean square displacement, Si 40% and Nb 12%. That displacement is 48% along a and 45% along c. Of the mean square motion between Ru and its nearest neighbours (Si), 3% is along the bonds and the rest across them.", "The remaining notes are on the crystal's structure and ground state.", "The crystal lies 20 meV per atom above another structure of this formula, one built by analogy with a form of NbFeSi, in space group Pnma."]}, "run_times": {"this_property": ["r²SCAN single point, 2 runs (18 atoms): 19 s (32 k-points) and 38 s (384 k-points) on 4 vCPUs.", "r²SCAN relaxation (18 atoms, 144 k-points, 3 steps): 36 s on 16 vCPUs (Intel Xeon).", "r²SCAN DFPT electron–phonon coupling with its ground state, Boltzmann resistivity and Eliashberg equations, stopped early after an imaginary phonon (18 atoms, 243 k-points, 9-point q-mesh): 25 min on 60 vCPUs (Intel Xeon).", "Together these used 25 vCPU-hours."]}}